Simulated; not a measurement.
{"formula": "YMgPdIn", "space_group": "F-43m", "property": "relaxed structure and formation energy", "method": {"name": "r²SCAN", "program": "dft", "known_error": "On alloys and other crystals with few anions or none in our tests, it missed measured formation enthalpies by 0.05 eV per atom and volumes by 1.5% on average. Its competing phases and elements may have used any of our builds. Put on one zero, their energies agreed within 0.13 meV per atom in nine of ten, but about one magnetic run in fifty ended in another state."}, "notes": ["A learned potential took the relaxation's first steps, and DFT finished it. No distortion of lower symmetry was looked for, except any that an order of spins or orbitals brings, so the crystal may be unstable against one.", "The hull is built from a list of measured and predicted phases of these elements, in the same method. Most of those were relaxed by a learned potential and then loosely by DFT, which in a few left the potential's cell as it was.", "In our tests the cohesive energies of 22 transition metals missed by 0.4 eV per atom on average, and a compound carries its elements' errors in proportion.", "The states at the Fermi level are averaged over about 0.1 eV.", "Our list of phases has no other structure of this formula, so none was compared."], "structure": {"cell": {"a": 6.98}, "sites": [["Y", "4a", 0, 0, 0], ["Mg", "4b", 0.5, 0.5, 0.5], ["Pd", "4c", 0.25, 0.25, 0.25], ["In", "4d", 0.75, 0.75, 0.75]], "relaxed_in": "r²SCAN", "before_relaxation": {"source": "a calculated one from the Alexandria database", "space_group": "F-43m", "cell": {"a": 7.014}, "sites": [["Y", "4a", 0, 0, 0], ["Mg", "4b", 0.5, 0.5, 0.5], ["Pd", "4c", 0.25, 0.25, 0.25], ["In", "4d", 0.75, 0.75, 0.75]]}}, "values": {"formation_energy_eV_per_atom": -0.596, "energy_above_hull_meV_per_atom": 118, "cohesive_energy_eV_per_atom": 3.68, "band_gap_eV": 0.0, "states_at_fermi_level_per_eV_per_atom": 0.51, "unenhanced_sommerfeld_coefficient_mJ_per_K2_per_mol_of_atoms": 1.2, "density_g_per_cm3": 6.53, "volume_Å3_per_atom": 21.26, "magnetic_order": "none", "dimensions_of_bonding": 3, "is_polar": false, "nearest_neighbours_Å": {"Mg–Pd": 3.02, "Y–In": 3.02, "Y–Pd": 3.02}, "neighbours": {"Y": "4 Pd at 3.02 Å, 4 In at 3.02 Å and 6 Mg at 3.49 Å", "Mg": "4 Pd at 3.02 Å, 4 In at 3.02 Å and 6 Y at 3.49 Å", "Pd": "4 Y at 3.02 Å, 4 Mg at 3.02 Å and 6 In at 3.49 Å", "In": "4 Y at 3.02 Å, 4 Mg at 3.02 Å and 6 Pd at 3.49 Å"}, "lowest_mixture_of_other_formulas": [{"formula": "YPdIn", "space_group": "P-62m", "share_of_atoms": 0.5, "formation_energy_eV_per_atom": -0.903, "structure_is_from": "the Materials Project"}, {"formula": "Mg2Pd", "space_group": "Fd-3m", "share_of_atoms": 0.25, "formation_energy_eV_per_atom": -0.528, "structure_is_from": "the Materials Project"}, {"formula": "YMgIn", "space_group": "P-62m", "share_of_atoms": 0.25, "formation_energy_eV_per_atom": -0.524, "structure_is_from": "the Materials Project"}], "energy_above_that_mixture_meV_per_atom": 118}, "notes_on_the_results": {"notes": ["The formation energy is relative to hcp Y (ferromagnetic in r²SCAN, unlike the real metal; the moments lower that metal by about 40 meV per Y atom), hcp Mg, fcc Pd (ferromagnetic in r²SCAN, unlike the real metal; the moments lower that metal by about 10 meV per Pd atom) and tetragonal In.", "No lower state came from starting with parallel or opposed spins."]}, "run_times": {"relaxation_and_ground_state": ["The learned potential PET-MAD, first guess at the structure, which DFT may not use (4 atoms): 11 s on 4 vCPUs (AMD EPYC).", "r²SCAN single point, 9 runs: from 4 s (4 atoms, 8×8×8 k-mesh, light settings) to 13 s (8 atoms, 256 k-points, spin-polarised, light settings) on 4 vCPUs, summing to 70 s.", "r²SCAN relaxation, 2 runs (4 atoms, 4 steps): 8 s (432 k-points) and 19 s (14×14×14 k-mesh) on 4 vCPUs.", "r²SCAN single point with band energies (4 atoms, 8×8×8 k-mesh, bands at 96 k-points): 10 s on 4 vCPUs (Intel Xeon).", "Together these used 7.9 vCPU-minutes."]}}